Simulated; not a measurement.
{"title": "PH₃(g) + H* → PH₂* + H₂(g), at a surface Ge atom next to Ge on H-covered Si(001)-2×1", "sort": "exchange with a surface group", "process": "epitaxy on Si from the vapour, or its doping, pretreatment or contamination", "equation": "PH₃(g) + H* → PH₂* + H₂(g)", "surface": "H-covered Si(001)-2×1: rows of dimers, eight to a cell. Each dangling bond bears H. The site is the two atoms of one dimer (Ge and Ge), which each bear H. The step takes place at the first of those two atoms. In the equation, * marks a group on the surface.", "molecules": ["phosphine"], "series": [{"series": "exchange with a surface group, as the reaction changes (crystal: Si; face: (001)-2×1; cover of the other sites: H; at a surface Ge atom next to Ge)", "what_changes": "the reaction", "here": "PH₃(g) + H* → PH₂* + H₂(g)"}, {"series": "exchange with a surface group, as the site's atoms change (reaction: PH₃(g) + H* → PH₂* + H₂(g); crystal: Si; face: (001)-2×1; cover of the other sites: H)", "what_changes": "the site's atoms", "here": "at a surface Ge atom next to Ge"}], "method": {"slab": "The slab has 7 atomic layers, and was built at the bulk's r²SCAN+rVV10 lattice constants. Its lowest two layers are held, as is the underside's ending of H. The top's reconstruction and cover were chosen, and weren't tested against others. For this record DFT relaxed all but the 64 held atoms of the slab's 160 (Ge₂Si₁₁₀H₄₈), in a periodic cell of 15.37 by 15.37 Å at 90° (2.36 nm²) that is 27.5 Å high.", "dft": "Plane-wave PAW DFT in our DFT code, with a cutoff of 510 eV (around which the plane waves fade out), the single k-point (0.25, 0.25), Gaussian smearing of 0.02 eV and a dipole correction. Each gas is one molecule in a box, at the same cutoff. Structures were converged on r²SCAN+rVV10's own forces, to 0.03 eV/Å unless a doubt says otherwise, by our optimiser, in which a learned potential only chooses the next point. Each energy is then a single point with a search for lower electronic states, magnetic ones included. The values in HSE06-D3(BJ), rev-vdW-DF2, RPBE and ωB97M-V are such single points on r²SCAN+rVV10's structures, and not those methods' own minima or saddles. RPBE has no dispersion term, so can put a state that dispersion binds, as it does a large adsorbed molecule, far too high.", "search": "Paths were searched with the potential PET-MAD (PET-MAD-S 1.6, learned from r²SCAN without spin), with D3(BJ) added. From 1 choice of reacting atoms it relaxed 112 poses with the bonds half made, tried to climb from 19 of them to saddles, and drove the bonds from 10 other starts, and found 17 paths, repeats included. 3 of the lowest paths were then tried in DFT. The record gives one that runs downhill from the gas if there is one, and otherwise the lowest, preferring those without side reactions. Each saddle has a negative curvature in DFT, and was followed down on both sides. A lower path, or another reaction altogether, may exist. Any barrier between the gas and the path's start wasn't searched for in DFT.", "clusters": "A value “on a cluster” is the slab's in ωB97M-V, plus the named method's less ωB97M-V's on H13Ge2PSi2, which is cut from each structure around the reacting atoms, with H on its 8 cut bonds. A gas is its own cluster. Those runs are our DFT code's, all-electron and scalar-relativistic, with the functionals in x2c-TZVPPall with added diffuse functions, and with no counterpoise correction. CCSD(T) is on restricted Hartree–Fock orbitals, with a frozen core and frozen natural orbitals, in x2c-TZVPPall, and MP2 adds the step to x2c-QZVPPall with diffuse functions, without extrapolating. Whatever the cluster leaves out, such as most of a molecule's binding by dispersion, stays the hybrid's. As a test of the cut, the change from r²SCAN+rVV10 to ωB97M-V in the barrier differs by 0.07 eV between cluster and slab, or 3% of that value.", "zero_point_terms": "They are harmonic, from the vibrations of 10 atoms at and around the reacting bonds, with all the others held. Each is for r²SCAN+rVV10's own states, and needn't suit a method whose value is between others.", "warnings": "The optimiser's points go through the program's interface for dynamics, which can warn of a trajectory's energy whenever the search jumps to an unrelated structure. A real change of electronic state at a given structure shows against its single point, and is then listed as a doubt."}, "known_errors": ["This sort of step hasn't been checked against measurements. Where 17 of our saddles' energies from the gas were set against experiments, mostly for small molecules on silicon and metals, r²SCAN+rVV10 was off by 0.38 eV on average (70% of their mean size), and too low in 16. On the same structures the error was 0.30 eV (55%) in rev-vdW-DF2, 0.28 eV (51%) in RPBE.", "In 94 random steps of this kind, a second search with two to four times the tries found a path more than 0.1 eV lower, or one with no barrier, in 6, where barriers averaged 1.0 eV. Six slower ones hadn't ended, and neither search can find a mechanism that wasn't among its routes.", "On our structures, mostly of non-metals, VASP's single points repeated 133 of r²SCAN+rVV10's barriers to 0.008 eV on average (1% of their mean size), and 159 reaction energies to 0.012 eV (1%). A finer k-mesh moved such values by under 0.01 eV on average (under 1%), and by 0.17 eV at most.", "Energies are electronic ones, extrapolated to no smearing, with no zero-point, thermal or entropy terms and no spin–orbit coupling. They hold for this slab and coverage, and the slab's size wasn't varied for this case."], "reacting_bonds": {"site_and_mechanism": "the two bonds swap partners", "bonds_to_form": ["P161–Ge11", "H162–H159"], "bonds_to_break": ["P161–H162", "Ge11–H159"]}, "outcome": "One saddle was found on the path.", "values": [{"quantity": "barrier", "definition": "The energy of the saddle less that of the path's start.", "eV": {"r²SCAN+rVV10": 2.11, "CCSD(T) on a cluster": 2.56, "HSE06-D3(BJ)": 2.19, "rev-vdW-DF2": 1.95, "RPBE": 2.0, "ωB97M-V": 2.6}, "agreement": "The slab's 4 methods with dispersion span 0.65 eV, or 31% of r²SCAN+rVV10's value.", "zero_point_term_to_add_eV": {"r²SCAN+rVV10": -0.09}}, {"quantity": "saddle's energy from the gas", "definition": "The energy of the saddle less that of the reactants apart. It's negative where the saddle lies below the gas's level.", "eV": {"r²SCAN+rVV10": 1.92, "CCSD(T) on a cluster": 2.28, "HSE06-D3(BJ)": 1.89, "rev-vdW-DF2": 1.75, "RPBE": 2.21, "ωB97M-V": 2.32}, "agreement": "The slab's 4 methods with dispersion agree on the sign, and span 0.57 eV, or 30% of r²SCAN+rVV10's value. RPBE, without dispersion, has the same sign as r²SCAN+rVV10.", "zero_point_term_to_add_eV": {"r²SCAN+rVV10": -0.04}}, {"quantity": "reverse barrier", "definition": "The energy of the saddle less that of the path's end.", "eV": {"r²SCAN+rVV10": 2.25, "CCSD(T) on a cluster": 2.61, "HSE06-D3(BJ)": 2.33, "rev-vdW-DF2": 2.16, "RPBE": 2.32, "ωB97M-V": 2.61}, "agreement": "The slab's 4 methods with dispersion span 0.45 eV, or 20% of r²SCAN+rVV10's value.", "zero_point_term_to_add_eV": {"r²SCAN+rVV10": 0.0}}, {"quantity": "largest rise", "definition": "Each method's own largest rise from one state to a later one, between the reactants and the products, among the states that it calculated. In r²SCAN+rVV10 it's from the path's start to the saddle.", "eV": {"r²SCAN+rVV10": 2.11, "CCSD(T) on a cluster": 2.56, "HSE06-D3(BJ)": 2.19, "rev-vdW-DF2": 1.95, "RPBE": 2.21, "ωB97M-V": 2.6}, "agreement": "The slab's 4 methods with dispersion span 0.65 eV, or 31% of r²SCAN+rVV10's value.", "zero_point_term_to_add_eV": {"r²SCAN+rVV10": -0.09}}, {"quantity": "adsorption energy", "definition": "The energy of the path's start less that of the reactants apart. It's negative where the gas binds, before it reacts. Only places near the reacting sites were searched.", "eV": {"r²SCAN+rVV10": -0.19, "CCSD(T) on a cluster": -0.27, "HSE06-D3(BJ)": -0.3, "rev-vdW-DF2": -0.2, "RPBE": 0.21, "ωB97M-V": -0.28}, "agreement": "The slab's 4 methods with dispersion agree on the sign, and span 0.11 eV, or 58% of r²SCAN+rVV10's value. RPBE, without dispersion, has the opposite sign to r²SCAN+rVV10.", "zero_point_term_to_add_eV": {"r²SCAN+rVV10": 0.05}}, {"quantity": "reaction energy", "definition": "The energy of the products apart less that of the reactants apart. It's negative where the step releases energy. The surface after was relaxed from this path's end, and may not be in its lowest form.", "eV": {"r²SCAN+rVV10": -0.31, "CCSD(T) on a cluster": -0.29, "HSE06-D3(BJ)": -0.38, "rev-vdW-DF2": -0.36, "RPBE": -0.11, "ωB97M-V": -0.25}, "agreement": "The slab's 4 methods with dispersion agree on the sign, and span 0.13 eV, or 42% of r²SCAN+rVV10's value. RPBE, without dispersion, has the same sign as r²SCAN+rVV10.", "zero_point_term_to_add_eV": {"r²SCAN+rVV10": -0.1}}, {"quantity": "reaction energy before anything leaves", "definition": "The energy of the path's end less that of the reactants apart.", "eV": {"r²SCAN+rVV10": -0.34, "CCSD(T) on a cluster": -0.33, "HSE06-D3(BJ)": -0.44, "rev-vdW-DF2": -0.4, "RPBE": -0.1, "ωB97M-V": -0.29}, "agreement": "The slab's 4 methods with dispersion agree on the sign, and span 0.15 eV, or 44% of r²SCAN+rVV10's value. RPBE, without dispersion, has the same sign as r²SCAN+rVV10.", "zero_point_term_to_add_eV": {"r²SCAN+rVV10": -0.05}}, {"quantity": "desorption energy of what leaves", "definition": "The energy of the products apart less that of the path's end. It includes the surface's relaxation afterwards, and no barrier to it was searched for.", "eV": {"r²SCAN+rVV10": 0.03, "CCSD(T) on a cluster": 0.05, "HSE06-D3(BJ)": 0.06, "rev-vdW-DF2": 0.05, "RPBE": 0.0, "ωB97M-V": 0.05}, "agreement": "The slab's 4 methods with dispersion agree on the sign, and span 0.03 eV.", "zero_point_term_to_add_eV": {"r²SCAN+rVV10": -0.05}}], "rate_constants": {"about": "log₁₀ of rates in s⁻¹ over one saddle at one site, by harmonic transition-state theory. Each takes its method's energies, and r²SCAN+rVV10's quantum vibrations of the atoms that the zero-point terms cover, with those under 50 cm⁻¹ raised to that. The spread is that of the methods with dispersion. It isn't the whole error, since tunnelling, other paths, anharmonic motion and the other atoms' entropy are left out. None is given where a barrier is too low for the theory, or from a molecule that the method binds by under 3kT. They haven't been checked against measurements, and aren't rates of growth or etching.", "tables": [{"of": "From the gas over the saddle. It's for a free site and an ideal gas at 1 Torr, and holds while adsorbed molecules mostly desorb again. None is given where they would mostly fill the site.", "rates": [{"celsius": 400, "log10_per_second": {"r²SCAN+rVV10": -11.3, "CCSD(T) on a cluster": -14.0, "HSE06-D3(BJ)": -11.0, "rev-vdW-DF2": -10.0, "RPBE": -13.5, "ωB97M-V": -14.3}, "spread_in_decades": 4.3}, {"celsius": 600, "log10_per_second": {"r²SCAN+rVV10": -7.9, "CCSD(T) on a cluster": -10.0, "HSE06-D3(BJ)": -7.7, "rev-vdW-DF2": -7.0, "RPBE": -9.6, "ωB97M-V": -10.2}, "spread_in_decades": 3.2}, {"celsius": 800, "log10_per_second": {"r²SCAN+rVV10": -5.8, "CCSD(T) on a cluster": -7.5, "HSE06-D3(BJ)": -5.6, "rev-vdW-DF2": -5.0, "RPBE": -7.1, "ωB97M-V": -7.7}, "spread_in_decades": 2.7}, {"celsius": 1000, "log10_per_second": {"r²SCAN+rVV10": -4.2, "CCSD(T) on a cluster": -5.7, "HSE06-D3(BJ)": -4.1, "rev-vdW-DF2": -3.6, "RPBE": -5.4, "ωB97M-V": -5.8}, "spread_in_decades": 2.2}]}, {"of": "From the path's start over the saddle. The molecule can desorb instead, so this doesn't rank gases by how readily they react.", "rates": [{"celsius": 400, "log10_per_second": {"r²SCAN+rVV10": null, "CCSD(T) on a cluster": -6.4, "HSE06-D3(BJ)": -3.7, "rev-vdW-DF2": null, "RPBE": null, "ωB97M-V": -6.7}}, {"celsius": 600, "log10_per_second": {"r²SCAN+rVV10": null, "CCSD(T) on a cluster": -2.2, "HSE06-D3(BJ)": -0.1, "rev-vdW-DF2": null, "RPBE": null, "ωB97M-V": -2.4}}]}]}, "states": {"about": "All of these are r²SCAN+rVV10's, unless a key names another method. An atom's number is its place in the cell, and a bonded neighbour is any atom within about 1.3 times the sum of the covalent radii, which at a saddle can be a mere contact. Energies count from the surface before the step, with any arriving gas far away. An imaginary wavenumber is from DFT's curvature along a direction that the optimiser's model gave, so its size is a lower limit. Stiff vibrations are the harmonic ones above 1300 cm⁻¹, of the atoms around the reacting bonds alone. Bader's charges are left out where their basins were doubtful, and on a slab with covalent bonds between like atoms, where their signs can mislead. Löwdin's are on another scale, and are too positive by the electrons that their orbitals miss, as their mean shows. A slab's gap and edges are those of the whole thin slab at its k-points, surface states and underside included, so they aren't the material's own. Those points omit Γ, so they can overstate even the slab's gap, and serve only to compare states. Where a molecule has no bound empty level, its LUMO is a state of its box. The dipole is the whole cell's, and is positive where its positive end is on top.", "in_order": [{"state": "the surface before the step", "is": "a minimum", "lengths_Å": {"Ge11–H159": 1.54}, "stiff_vibrations_per_cm": [2061, 2067], "bonded_neighbours_Å": {"Ge11": "H159 1.54, Si23 2.39, Si27 2.39, Ge12 2.49", "H159": "Ge11 1.54"}, "loewdin_charges_e": {"Ge11": 0.05, "H159": -0.01, "mean of all atoms": 0.04}, "gap_eV": {"r²SCAN+rVV10": 1.99, "HSE06-D3(BJ)": 2.44}, "band_edges_from_the_vacuum_eV": {"r²SCAN+rVV10": {"highest_filled": -5.37, "lowest_empty": -3.38}, "HSE06-D3(BJ)": {"highest_filled": -5.62, "lowest_empty": -3.17}}, "dipole_e_Å": 0.21}, {"state": "the arriving gas", "is": "a molecule of PH₃", "lengths_Å": {"P161–H162": 1.42}, "stiff_vibrations_per_cm": [2395, 2403, 2405], "bonded_neighbours_Å": {"P161": "H162 1.42, H163 1.42, H164 1.42", "H162": "P161 1.42"}, "loewdin_charges_e": {"P161": 0.06, "H162": 0.04, "mean of all atoms": 0.05}, "homo_lumo_gap_eV": {"r²SCAN+rVV10": 6.77, "HSE06-D3(BJ)": 6.92}}, {"state": "the path's start", "is": "a minimum", "energy_eV": -0.19, "lengths_Å": {"P161–Ge11": 3.94, "H162–H159": 2.55, "P161–H162": 1.42, "Ge11–H159": 1.54}, "stiff_vibrations_per_cm": [2062, 2071, 2391, 2399, 2408], "bonded_neighbours_Å": {"Ge11": "H159 1.54, Si27 2.39, Si23 2.39, Ge12 2.48", "H159": "Ge11 1.54", "P161": "H162 1.42, H163 1.42, H164 1.42", "H162": "P161 1.42"}, "loewdin_charges_e": {"Ge11": 0.05, "H159": -0.03, "P161": 0.06, "H162": 0.04, "mean of all atoms": 0.04}, "gap_eV": {"r²SCAN+rVV10": 1.99, "HSE06-D3(BJ)": 2.44}, "dipole_e_Å": 0.31}, {"state": "the saddle", "is": "a saddle", "energy_eV": 1.92, "lengths_Å": {"P161–Ge11": 2.76, "H162–H159": 0.98, "P161–H162": 1.68, "Ge11–H159": 1.87}, "angles_deg": {"H162–P161–Ge11": 66, "H159–Ge11–P161": 54, "P161–H162–H159": 111, "Ge11–H159–H162": 127}, "imaginary_wavenumber_per_cm": 1160, "stiff_vibrations_per_cm": [1335, 1659, 2060, 2179, 2408], "bonded_neighbours_Å": {"Ge11": "H159 1.87, Si23 2.40, Si27 2.41, Ge12 2.52, P161 2.76", "H159": "H162 0.98, Ge11 1.87", "P161": "H164 1.42, H163 1.45, H162 1.68, Ge11 2.76", "H162": "H159 0.98, P161 1.68"}, "loewdin_charges_e": {"Ge11": 0.08, "H159": -0.04, "P161": 0.03, "H162": 0.09, "mean of all atoms": 0.04}, "gap_eV": {"r²SCAN+rVV10": 1.85, "HSE06-D3(BJ)": 2.33}, "dipole_e_Å": 0.23}, {"state": "the path's end", "is": "a minimum", "energy_eV": -0.34, "lengths_Å": {"P161–Ge11": 2.34, "H162–H159": 0.74, "P161–H162": 3.31, "Ge11–H159": 4.81}, "stiff_vibrations_per_cm": [2061, 2364, 2376, 4398], "bonded_neighbours_Å": {"Ge11": "P161 2.34, Si23 2.40, Si27 2.40, Ge12 2.50", "H159": "H162 0.74", "P161": "H164 1.42, H163 1.42, Ge11 2.34", "H162": "H159 0.74"}, "loewdin_charges_e": {"Ge11": 0.05, "H159": 0.03, "P161": 0.01, "H162": 0.04, "mean of all atoms": 0.04}, "gap_eV": {"r²SCAN+rVV10": 1.99, "HSE06-D3(BJ)": 2.44}, "dipole_e_Å": 0.16}, {"state": "the surface after the step", "is": "a minimum", "lengths_Å": {"P161–Ge11": 2.33}, "stiff_vibrations_per_cm": [2059, 2363, 2377], "bonded_neighbours_Å": {"Ge11": "P161 2.33, Si27 2.40, Si23 2.40, Ge12 2.50", "P161": "H164 1.42, H163 1.42, Ge11 2.33"}, "loewdin_charges_e": {"Ge11": 0.05, "P161": 0.01, "mean of all atoms": 0.04}, "gap_eV": {"r²SCAN+rVV10": 1.99, "HSE06-D3(BJ)": 2.44}, "band_edges_from_the_vacuum_eV": {"r²SCAN+rVV10": {"highest_filled": -5.4, "lowest_empty": -3.42}, "HSE06-D3(BJ)": {"highest_filled": -5.65, "lowest_empty": -3.21}}, "dipole_e_Å": 0.16}, {"state": "the leaving gas", "is": "a molecule of H₂", "lengths_Å": {"H162–H159": 0.74}, "stiff_vibrations_per_cm": [4432], "bonded_neighbours_Å": {"H159": "H162 0.74", "H162": "H159 0.74"}, "loewdin_charges_e": {"H159": 0.04, "H162": 0.04, "mean of all atoms": 0.04}, "homo_lumo_gap_eV": {"r²SCAN+rVV10": 10.91, "HSE06-D3(BJ)": 11.48}}]}, "structures": {"about": "Positions in Å of the reacting groups and the atoms that hold them, with the vacuum along +z. The slab is periodic in its plane, so two bonded atoms may be printed a cell apart. The minima and saddles are r²SCAN+rVV10's.", "the path's start": "Ge11 8.39 7.68 15.03; Ge12 10.88 7.69 15.02; Si23 7.79 5.74 13.77; Si27 7.79 9.63 13.79; H159 7.89 7.65 16.48; P161 5.67 9.39 17.31; H162 5.78 8.08 17.84; H163 4.52 9.70 18.09; H164 6.57 9.95 18.25", "the saddle": "Ge11 8.35 7.67 15.04; Ge12 10.87 7.70 15.03; Si23 7.77 5.73 13.76; Si27 7.81 9.63 13.75; H159 8.30 6.90 16.75; P161 6.48 8.18 17.01; H162 7.55 6.93 17.38; H163 5.46 9.03 17.58; H164 7.53 8.97 17.53", "the path's end": "Ge11 8.35 7.69 15.03; Ge12 10.85 7.68 15.03; Si23 7.79 5.74 13.76; Si27 7.79 9.64 13.76; H159 10.43 5.21 18.60; P161 7.52 7.57 17.21; H162 9.77 5.55 18.56; H163 6.20 7.91 16.81; H164 7.85 8.92 17.51"}, "run_times": ["relaxations with the learned potential PET-MAD and D3(BJ) (160 atoms): 35 s on 8 vCPUs (AMD EPYC).", "search for the step's paths with the learned potential PET-MAD and D3(BJ) (164 atoms): 4,186 s on 16 vCPUs (AMD EPYC).", "r²SCAN+rVV10 relaxation in our DFT code, with the learned potential PET-MAD choosing the steps, 5 runs (160 to 164 atoms): 54 to 202 s each on 16 vCPUs (AMD EPYC, Intel Xeon).", "r²SCAN+rVV10 single point in our DFT code, with a search for lower electronic states, 8 runs (160 to 164 atoms): 99 to 178 s each on 16 vCPUs (AMD EPYC, Intel Xeon).", "r²SCAN+rVV10 relaxation of a molecule in our DFT code, with the learned potential PET-MAD choosing the steps, 3 runs (2 to 4 atoms): 12 to 23 s each on 8 vCPUs (AMD EPYC, Intel Xeon).", "r²SCAN+rVV10 single point of a molecule in our DFT code, with a search for lower electronic states, 2 runs (2 to 4 atoms): 16 to 28 s each on 8 vCPUs (AMD EPYC, Intel Xeon).", "r²SCAN+rVV10 search for saddles and their ends in our DFT code, with the learned potential PET-MAD choosing the steps (164 atoms): 1,138 s on 16 vCPUs (AMD EPYC).", "rev-vdW-DF2 single point of a molecule in our DFT code, with a search for lower electronic states, 2 runs (2 to 4 atoms): 9 to 14 s each on 8 vCPUs (AMD EPYC, Intel Xeon).", "RPBE single point of a molecule in our DFT code, with a search for lower electronic states, 2 runs (2 to 4 atoms): 6 to 7 s each on 8 vCPUs (AMD EPYC).", "HSE06-D3(BJ) single point of a molecule in our DFT code, with a search for lower electronic states, 2 runs (2 to 4 atoms): 10 to 13 s each on 8 vCPUs (AMD EPYC).", "ωB97M-V single point of a molecule in our DFT code, with a search for lower electronic states, 2 runs (2 to 4 atoms): 28 to 29 s each on 8 vCPUs (AMD EPYC).", "rev-vdW-DF2 single point in our DFT code, with a search for lower electronic states (160 atoms): 64 s on 16 vCPUs (AMD EPYC).", "RPBE single point in our DFT code, with a search for lower electronic states (160 atoms): 91 s on 16 vCPUs (Intel Xeon).", "HSE06-D3(BJ) single point in our DFT code, with a search for lower electronic states (160 atoms): 25 s on one H200.", "ωB97M-V single point in our DFT code, with a search for lower electronic states (160 atoms): 73 s on one H200.", "rev-vdW-DF2 single points on 4 structures in our DFT code, with a search for lower electronic states (164 atoms): 279 s on 16 vCPUs (AMD EPYC).", "RPBE single points on 4 structures in our DFT code, with a search for lower electronic states (164 atoms): 271 s on 16 vCPUs (AMD EPYC).", "HSE06-D3(BJ) single points on 4 structures in our DFT code, with a search for lower electronic states (164 atoms): 85 s on one H200.", "ωB97M-V single points on 4 structures in our DFT code, with a search for lower electronic states (164 atoms): 285 s on one H200.", "r²SCAN+rVV10 force constants by finite differences in our DFT code, 5 runs (160 to 164 atoms): 383 to 907 s each on 16 vCPUs (AMD EPYC).", "r²SCAN+rVV10 force constants by finite differences in our DFT code, 2 runs (2 to 4 atoms): 30 to 36 s each on 8 vCPUs (AMD EPYC, Intel Xeon).", "single points of a molecule or a capped cluster in HSE06-D3(BJ), ωB97M-V, r²SCAN+rVV10, in a triple-zeta basis, in our DFT code, 7 runs (2 to 18 atoms): 3 to 21 s each on 8 vCPUs (AMD EPYC, Intel Xeon).", "CCSD(T) of a molecule or a capped cluster in a triple-zeta basis, with MP2 in a quadruple-zeta one, in our DFT code, 5 runs (14 to 18 atoms): 52 to 60 s each on 16 vCPUs (AMD EPYC, Intel Xeon).", "CCSD(T) of a molecule or a capped cluster in a triple-zeta basis, with MP2 in a quadruple-zeta one, in our DFT code, 2 runs (2 to 4 atoms): 3 to 4 s each on 8 vCPUs (AMD EPYC, Intel Xeon)."]}